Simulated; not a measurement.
{"formula": "WCl6", "space_group": "P-3m1", "property": "electronic permittivity and Born charges", "method": {"name": "HSE06 perturbation theory, with the ions held, on the structure from r²SCAN+rVV10", "program": "dft", "known_error": "In our tests of HSE06 on 19 crystals without moments, the electronic permittivity was typically 2% from the measured one, and at worst 35% too low, but no tested crystal was molecular or hydrogen-bonded."}, "notes": ["The indices and the reflectance, at normal incidence, hold well below the gap and above the vibrations, and the polarisability is by Clausius and Mossotti's relation. A single permittivity is a mean over directions, and the single index and the reflectance follow from the mean electronic permittivity. The principal indices are listed lowest first, and the birefringence is their spread.", "Tensors have x along a and y in the plane of a and b, and a Born tensor is that of the atom at its site's listed position, with a row for each direction of the field. An element's sites are numbered in the structure's order.", "The structure's stability wasn't tested in HSE06.", "The values leave out spin–orbit coupling."], "caution": "The crystal's structure or ground state is in some doubt; see the notes after the results.", "values": {"electronic_permittivity": 4.12, "refractive_index": 2.03, "principal_refractive_indices": [1.996, 1.996, 2.1], "birefringence": 0.104, "reflectance_below_the_gap": 0.116, "electronic_polarisability_Å3_per_formula_unit": 21.5, "electronic_permittivity_tensor": [[3.98, 0, 0], [0, 3.98, 0], [0, 0, 4.41]], "born_charges_e": [{"site": "W1", "mean": 6.82, "tensor": [[6.48, 0, 0], [0, 6.48, 0], [0, 0, 7.5]]}, {"site": "W2", "mean": 6.58, "tensor": [[6.45, 0, 0], [0, 6.45, 0], [0, 0, 6.84]]}, {"site": "Cl1", "mean": -1.14, "tensor": [[-1.43, 0.6, -0.8], [0.6, -0.73, 0.46], [-1.0, 0.58, -1.25]]}, {"site": "Cl2", "mean": -1.1, "tensor": [[-1.42, 0.61, 0.8], [0.61, -0.72, -0.46], [0.9, -0.52, -1.15]]}, {"site": "Cl3", "mean": -1.1, "tensor": [[-1.43, 0.61, 0.82], [0.61, -0.73, -0.47], [0.95, -0.55, -1.13]]}]}, "structure": {"cell": {"a": 10.423, "c": 5.618}, "sites": [["W", "1a", 0, 0, 0], ["W", "2d", "1/3", "2/3", 0.4877], ["Cl", "6i", 0.1037, 0.8963, 0.2353], ["Cl", "6i", 0.2297, 0.7703, 0.7234], ["Cl", "6i", 0.437, 0.563, 0.2521]], "relaxed_in": "r²SCAN+rVV10", "starting_structure": "a calculated one from the Materials Project"}, "ground_state": {"method": "r²SCAN+rVV10", "program": "dft", "energy_above_hull_meV_per_atom": 0, "magnetic_order": "none"}, "notes_on_the_results": {"notes": ["The remaining notes are on the crystal's structure and ground state.", "In our tests on crystals of molecules, so narrow a gap in r²SCAN+rVV10 was typically 25 to 40% narrower than HSE06's."]}, "run_times": {"this_property": ["HSE06 single point (21 atoms, 16 k-points): 56 s on 16 vCPUs (Intel Xeon).", "HSE06 DFPT permittivity and Born charges with their ground state (21 atoms, 16 k-points): 10 min on 16 vCPUs (Intel Xeon).", "Together these used 3.0 vCPU-hours."]}}